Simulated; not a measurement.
{"formula": "Y2SnSe4", "space_group": "C2/m", "property": "Seebeck coefficient against doping and temperature", "of": {"carriers": "holes"}, "method": {"name": "Boltzmann equation at a constant relaxation time, on HSE06's bands with spin–orbit coupling, as our own script fitted them to its levels and r²SCAN's", "program": "The DFT code and BoltzTraP2 26.3.1", "known_error": "In our tests on 16 doped crystals with gaps under 1 eV in r²SCAN, it missed 66 measured coefficients by 20 μV/K in the median, and nine in ten by under 70."}, "notes": ["BoltzTraP2 interpolated the bands from 529 k-points that symmetry leaves distinct, and misses further points near the edges by about 1 meV.", "Each mass is that of one parabolic band with as many holes and the same conductivity or Seebeck coefficient.", "The values without an axis are for grains of all orientations side by side. In so low a symmetry the axes are the conductivity's principal ones, which are found anew at each doping and temperature.", "While one sign of carrier conducts, the coefficient depends on how the relaxation time changes with energy, and not on its length. The second set of values has scattering in proportion to the density of states, which in doped crystals missed measurements by more, nearly always falling short, and sometimes had the wrong sign.", "The highest power factor is sought among the dopings of 10¹⁷ to 10²¹ per cm³ that give the coefficient the carriers' own sign, and leave the Fermi level within 0.5 eV of the gap.", "Doping only moves the Fermi level in the static crystal's bands, which is crude at 10²¹ per cm³. Phonon drag and polarons are left out, and whether the crystal can be so doped or so heated isn't calculated."], "caution": "Some of these results are doubtful; see the notes after them.", "values": {"net_doping_per_cm3": [1e+18, 1e+19, 1e+20, 1e+21], "seebeck_coefficient_microvolt_per_K": {"300 K": [416, 225, 78, null], "600 K": [511, 316, 142, 48], "900 K": [566, 374, 190, 70]}, "seebeck_coefficient_with_scattering_by_density_of_states_microvolt_per_K": {"300 K": [365, 178, 46, null], "600 K": [455, 260, 92, -1], "900 K": [506, 311, 130, 6]}, "seebeck_coefficient_by_axis_microvolt_per_K": {"best conducting": {"300 K": [411, 220, 73, null], "600 K": [504, 308, 134, 45], "900 K": [556, 364, 181, 66]}, "second": {"300 K": [409, 217, 90, null], "600 K": [534, 338, 159, 55], "900 K": [588, 396, 210, 80]}, "third": {"300 K": [435, 243, 72, null], "600 K": [501, 306, 134, 42], "900 K": [555, 364, 182, 59]}}, "conductivity_over_relaxation_time_1e18_per_ohm_m_s": {"300 K": [0.054, 0.54, 5.0, null], "600 K": [0.051, 0.51, 4.9, 38], "900 K": [0.049, 0.48, 4.7, 36]}, "conductivity_over_relaxation_time_by_axis_1e18_per_ohm_m_s": {"best conducting": {"300 K": [0.085, 0.84, 7.3, null], "600 K": [0.077, 0.76, 6.9, 46], "900 K": [0.07, 0.69, 6.5, 44]}, "second": {"300 K": [0.04, 0.39, 4.4, null], "600 K": [0.042, 0.42, 4.5, 45], "900 K": [0.044, 0.44, 4.6, 44]}, "third": {"300 K": [0.038, 0.39, 3.3, null], "600 K": [0.035, 0.35, 3.1, 22], "900 K": [0.032, 0.32, 3.0, 21]}}, "undoped_seebeck_coefficient_microvolt_per_K": {"600 K": -116, "900 K": -106}, "undoped_seebeck_coefficient_with_scattering_by_density_of_states_microvolt_per_K": {"600 K": 574, "900 K": 369}, "undoped_seebeck_coefficient_by_axis_microvolt_per_K": {"best conducting": {"600 K": -22, "900 K": -58}, "second": {"600 K": -245, "900 K": -147}, "third": {"600 K": -131, "900 K": -139}}, "undoped_conductivity_over_relaxation_time_1e18_per_ohm_m_s": {"600 K": 6.2e-05, "900 K": 0.0054}, "undoped_conductivity_over_relaxation_time_by_axis_1e18_per_ohm_m_s": {"best conducting": {"600 K": 8.4e-05, "900 K": 0.0072}, "second": {"600 K": 5.7e-05, "900 K": 0.0052}, "third": {"600 K": 4.4e-05, "900 K": 0.0037}}, "undoped_carriers_of_each_sign_per_cm3": {"600 K": 570000000000000.0, "900 K": 5.2e+16}, "fermi_level_below_the_valence_band_top_eV": {"300 K": [-0.06, 0.01, 0.13, null], "600 K": [-0.18, -0.05, 0.11, 0.49], "900 K": [-0.32, -0.14, 0.08, 0.47]}, "conductivity_mass_in_electron_masses": {"300 K": [0.52, 0.52, 0.56, null], "600 K": [0.55, 0.55, 0.58, 0.75], "900 K": [0.58, 0.58, 0.6, 0.78]}, "seebeck_mass_in_electron_masses": {"300 K": [0.55, 0.55, 0.58, null], "600 K": [0.57, 0.58, 0.6, 0.81], "900 K": [0.61, 0.61, 0.64, 0.81]}, "highest_power_factor_over_relaxation_time_1e10_W_per_m_K2_s": {"300 K": 3.3, "600 K": 9.9, "900 K": 19}, "doping_at_that_power_factor_per_cm3": {"300 K": 4e+19, "600 K": 2e+20, "900 K": 4e+20}, "seebeck_coefficient_at_that_power_factor_microvolt_per_K": {"300 K": 128, "600 K": 117, "900 K": 113}, "gap_of_these_bands_eV": 1.2}, "structure": {"cell": {"a": 15.382, "b": 4.127, "c": 7.139, "beta": 115.51}, "sites": [["Y", "4i", 0.2691, 0, 0.2793], ["Sn", "2a", 0, 0, 0], ["Se", "4i", 0.1291, 0, 0.4522], ["Se", "4i", 0.3577, 0, 0.0036]], "relaxed_in": "r²SCAN+rVV10", "starting_structure": "a calculated one from the Alexandria database"}, "ground_state": {"method": "r²SCAN+rVV10", "program": "dft", "energy_above_hull_meV_per_atom": 70, "magnetic_order": "none"}, "notes_on_the_results": {"notes": ["The bands are r²SCAN's, corrected by a fit to HSE06's own levels at 52 k-points. Near the edges the fit misses a point that is left out of it by about 2 meV, on average.", "The bands have a gap of 1.20 eV, against a gap of 0.91 eV in r²SCAN with spin–orbit coupling.", "Within 0.3 eV of their top, the valence bands have maxima at the zone-boundary point k = (1, 0, 0) (one valley). Here k is in the reciprocal axes of the conventional cell. Valleys with a barrier of under 15 meV between them count as one.", "The undoped values hang on the gap, and the coefficient above all on the assumption that electrons and holes have the same relaxation time. At 600 and 900 K the two sets disagree even in its sign, so the bands alone don't settle it. At 600 and 900 K they hold only for a perfect crystal, since a real one's defects can outnumber so few carriers. At 600 K the coefficient can be tens of μV/K off, since the sums count no state over 18 kT from the Fermi level. At 300 K the gap is too wide for the sums to give them.", "A null Seebeck coefficient at one doping is where the Fermi level would lie over 0.5 eV beyond the gap, which wasn't calculated.", "The remaining notes are on the crystal's structure and ground state.", "At its size, the gap in r²SCAN+rVV10 is typically 20 to 40% too narrow, by our tests, and can be under half the real one."]}, "run_times": {"this_property": ["r²SCAN single point, 2 runs (7 atoms): 9 s (48 k-points) and 19 s (192 k-points) on 4 vCPUs (AMD EPYC).", "r²SCAN single point with band energies (7 atoms, 135 k-points, bands at 204 k-points): 13 s on 16 vCPUs (AMD EPYC).", "r²SCAN single point with band energies (7 atoms, 135 k-points, bands at 52 k-points): 17 s on 4 vCPUs (AMD EPYC).", "r²SCAN+SOC single point with band energies, 8 runs (7 atoms, 96 k-points): from 14 s (bands at 9 k-points) to 62 s (bands at 116 k-points) on 16 vCPUs (Intel Xeon), summing to 4.1 min.", "Gaussian-process model of a hybrid's correction to the bands, 3 runs: 1 to 2 s each on 4 vCPUs (AMD EPYC), summing to 4 s.", "HSE06+SOC single point with band energies, 2 runs (7 atoms, 16 k-points, light settings): 2.2 min (bands at 25 k-points) and 3.0 min (bands at 20 k-points) on 16 vCPUs (Intel Xeon).", "BoltzTraP2, band interpolation and Boltzmann transport (7 atoms, 5 bands, 529 irreducible k-points): 24 s on 4 vCPUs (AMD EPYC).", "BoltzTraP2, band interpolation and search for valleys (7 atoms, 5 bands, 529 irreducible k-points): 19 s on 4 vCPUs (AMD EPYC).", "Together these used 2.6 vCPU-hours."]}}